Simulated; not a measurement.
{"formula": "Cu2AgGa2", "space_group": "Cmmm", "property": "plasma frequency and Fermi velocity", "method": {"name": "r²SCAN", "program": "The DFT code and BoltzTraP2 26.3.1", "known_error": "In our tests on 28 metals, its plasma frequencies missed the measured ones by 13% in the median and were mostly too high, most of all in the magnets Fe and FeSn, at 1.7 and 2.6 times the measured."}, "notes": ["BoltzTraP2 interpolated the bands from 1128 irreducible k-points. The sums over the Fermi surface are at 300 K, without spin–orbit coupling. The plasma frequency is Drude's, unscreened. All electrons are taken to have one mean free path λ, which isn't calculated. Correlations that make electrons heavier are left out."], "structure": {"cell": {"a": 2.765, "b": 13.397, "c": 4.102}, "sites": [["Cu", "4i", 0, 0.3279, 0], ["Ag", "2a", 0, 0, 0], ["Ga", "4j", 0, 0.147, 0.5]], "relaxed_in": "r²SCAN", "starting_structure": "a calculated one from the Alexandria database"}, "values": {"plasma_frequency_eV": 7.26, "rms_fermi_velocity_1e5_m_per_s": 11.0, "resistivity_times_mean_free_path_1e-16_ohm_m2": 10.8, "lowest_plasma_frequency_eV": 6.24, "highest_plasma_frequency_eV": 8.43, "resistivity_times_mean_free_path_along_best_axis_1e-16_ohm_m2": 8.6, "resistivity_times_mean_free_path_along_worst_axis_1e-16_ohm_m2": 14.5}, "ground_state": {"method": "r²SCAN", "program": "dft", "energy_above_hull_meV_per_atom": 96, "magnetic_order": "none"}, "notes_on_the_results": {"notes": ["The plasma frequency is 8.43 eV along c, 6.94 along a and 6.24 along b, with a root mean square of 7.26. On their own k-mesh, these sums have 0.25 states per eV and atom at the Fermi level.", "The resistivity times λ is 8.60 × 10⁻¹⁶ Ω m² along c, 10.9 along a and 14.5 along b, with a harmonic mean of 10.8."]}, "run_times": {"this_property": ["r²SCAN single point with band energies, 4 runs (5 atoms, 560 k-points): from 10 s (bands at 186 k-points) to 19 s (bands at 320 k-points) on 4 vCPUs (AMD EPYC), summing to 65 s.", "r²SCAN single point with band energies (5 atoms, 560 k-points, bands at 1,128 k-points): 9 s on 16 vCPUs (AMD EPYC).", "BoltzTraP2, band interpolation and Boltzmann transport, 3 runs (5 atoms, 5 bands): from 10 s (186 irreducible k-points) to 11 s (1,128 irreducible k-points) on 4 vCPUs (AMD EPYC), summing to 32 s.", "Together these used 8.9 vCPU-minutes."]}}